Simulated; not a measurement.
{"formula": "PdN4H12I8", "space_group": "P2_1/m", "property": "orbital make-up of the electronic states", "method": {"name": "r²SCAN+rVV10, with Löwdin's projections of the states", "program": "our DFT code", "known_error": "In our tests on 61 crystals, our DFT code and VASP agreed within 0.05 eV on a centre and 1 point on a share nine times in ten, but another choice of orbitals often changes a share by 10 to 60% of itself, and typically moves a centre by 0.1 eV, or by 0.3 for an early metal's d and 0.7 for a metal's p."}, "notes": ["Our DFT code projects the states on free atoms' orbitals, made orthogonal by Löwdin's method, and our own script averages over energy, so counts and shares are approximate.", "A shell's centre is the mean energy of the middle 80% of its filled states, over all its element's atoms, and its marks are the means around their 10% and 90% points. Its count includes its share of the bonds, so a formally empty shell has one too.", "What a shell has below the lowest energy that is counted, as in the 2s bands of N, O and F, is left out, so its count can be short.", "Energies are from the valence-band top, and states are counted down to −12 eV. A shell may have gaps between its marks, so its centre is a mean and needn't be a level. Weight in a distant band can pull a mark far out, and the centre too.", "The shares of the highest filled and the lowest empty state are means over any states that are degenerate with them. Those within 0.3 eV can differ, since a flatter band nearby can outweigh that state.", "The rest of the states lies in shells that aren't named, such as most elements' outer s, or in no orbital, as between the atoms. Most metals' empty p shells aren't projected on, so their neighbours' counts and shares take in part of that weight.", "These states are calculated without spin–orbit coupling, which would split I 5p.", "The remaining notes are on the crystal's structure and ground state.", "With spin–orbit coupling a gap in r²SCAN+rVV10 is usually too narrow, so it needn't be nearer the real one than the gap without."], "caution": "The crystal's structure or ground state is in some doubt; see the notes after the results.", "values": {"filled_shells": {"Pd 4d": {"electrons_per_atom": 8.7, "centre_eV": -2.03, "lower_mark_eV": -6.0, "upper_mark_eV": -0.8}, "N 2p": {"electrons_per_atom": 4.3, "centre_eV": -6.9, "lower_mark_eV": -8.3, "upper_mark_eV": -3.7}, "H 1s": {"electrons_per_atom": 0.5, "centre_eV": -7.86, "lower_mark_eV": -8.5, "upper_mark_eV": -5.0}, "I 5p": {"electrons_per_atom": 5.1, "centre_eV": -1.76, "lower_mark_eV": -4.0, "upper_mark_eV": -0.5}}, "shares_within_0.3_eV_of_the_valence_band_top_percent": {"I 5p": 83, "Pd 4d": 13, "N 2p": 2, "the rest": 3}, "shares_within_0.3_eV_of_the_conduction_band_bottom_percent": {"I 5p": 92, "H 1s": 1, "N 2p": 1, "Pd 4d": 1, "the rest": 6}, "shares_of_the_highest_filled_state_percent": {"I 5p": 88, "Pd 4d": 9, "N 2p": 1, "the rest": 2}, "shares_of_the_lowest_empty_state_percent": {"I 5p": 92, "H 1s": 1, "N 2p": 1, "the rest": 7}}, "structure": {"cell": {"a": 9.55, "b": 8.334, "c": 12.662, "beta": 102.22}, "sites": [["Pd", "2e", 0.1484, 0.25, 0.2359], ["N", "4f", 0.0016, 0.0772, 0.2515], ["N", "4f", 0.2941, 0.0753, 0.2203], ["H", "4f", 0.0619, 0.55, 0.8218], ["H", "4f", 0.05, 0.5267, 0.2834], ["H", "4f", 0.0647, 0.6109, 0.6989], ["H", "4f", 0.2451, -0.026, 0.1848], ["H", "4f", 0.3519, 0.0436, 0.2947], ["H", "4f", 0.3654, 0.1093, 0.1748], ["I", "2e", 0.1015, 0.25, 0.5496], ["I", "2e", 0.2025, 0.25, 0.9078], ["I", "2e", 0.382, 0.25, 0.5128], ["I", "2e", 0.4822, 0.25, 0.8448], ["I", "2e", 0.6029, 0.25, 0.1033], ["I", "2e", 0.6772, 0.25, 0.3319], ["I", "2e", 0.7908, 0.25, 0.5984], ["I", "2e", 0.9185, 0.25, 0.9591]], "relaxed_in": "r²SCAN+rVV10", "starting_structure": "a calculated one from the Materials Project"}, "ground_state": {"method": "r²SCAN+rVV10", "program": "our DFT code", "energy_above_hull_meV_per_atom": 58, "magnetic_order": "none"}, "notes_on_the_results": {"notes": ["The remaining notes are on the crystal's structure and ground state.", "The ground state's band edges weren't searched for again with spin–orbit coupling, so its gap with that may be too wide.", "In our tests on crystals of molecules, so narrow a gap in r²SCAN+rVV10 was typically 25 to 40% narrower than HSE06's."]}, "run_times": {"this_property": ["Our DFT code, r²SCAN+rVV10 single point with density of states (50 atoms, 3×3×3 k-mesh, 210-point k-mesh for the density of states): 7.6 min on 16 vCPUs (Intel Xeon)."]}}